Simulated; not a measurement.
{"formula": "Ni2PdSb", "space_group": "Pmmn", "property": "Mössbauer parameters", "of": {"nucleus": "121Sb"}, "method": {"name": "r²SCAN", "program": "dft", "known_error": "In our tests its isomer shifts missed 16 measured ones by 0.5 mm/s on average, and its quadrupole couplings missed 83 measured ones of various elements, three of them Sb's, by 10% in the median."}, "notes": ["The parameters are for atoms at rest. Velocities are for the γ ray of 37.13 keV. The coupling is eQVzz, for the ground level's tabulated quadrupole moment Q of −543 mb (Stone, IAEA, INDC(NDS)-0833, 2021).", "The isomer shift is against InSb, from the density at the nucleus by a straight line that is fitted to the measured shifts of 16 sites. In our tests that line put InSb itself at +0.47 mm/s, and not at zero. How well it ranks similar crystals hasn't been tested.", "Spin–orbit coupling is left out, which can move the gradients at and beside Sb. In our tests it moved some heavy elements' by next to nothing, and Bi's in Bi₂Se₃ by over half."], "structure": {"origin_choice": 2, "cell": {"a": 4.326, "b": 5.682, "c": 4.494}, "sites": [["Ni", "4e", 0.25, 0.001, 0.1875], ["Pd", "2a", 0.25, 0.25, 0.6919], ["Sb", "2b", 0.25, 0.75, 0.7087]], "relaxed_in": "r²SCAN", "starting_structure": "a calculated one from the Alexandria database"}, "values": {"sites": {"Sb": {"isomer_shift_mm_per_s": 2.83, "quadrupole_coupling_mm_per_s": 0.91, "Vzz_1e21_V_per_m2": -2.08, "asymmetry": 0.73, "Vzz_axis": "along a"}}}, "ground_state": {"method": "r²SCAN", "program": "dft", "energy_above_hull_meV_per_atom": 76, "magnetic_order": "none"}, "notes_on_the_results": {"notes": ["By Löwdin's projections, Sb's valence shell holds 1.56 s and 3.61 p electrons, of which the p orbital along the axis of Vzz holds 1.22 electrons, and the two across it 1.20 each on average. These counts move charge from anions to cations, so they compare only between sites with like neighbours, and to about 0.03 electron. In our tests an imbalance of under 0.2 electron followed the gradient poorly. In a few test crystals an s electron was worth about −19 mm/s of shift, and a p electron +1."]}, "run_times": {"this_property": ["r²SCAN single point with electric field gradients, 2 runs (8 atoms): 16 s (1,600 k-points) and 25 s (3,600 k-points) on 16 vCPUs (AMD EPYC).", "r²SCAN single point (8 atoms, 768 k-points): 38 s on 4 vCPUs (AMD EPYC).", "Together these used 13 vCPU-minutes."]}}